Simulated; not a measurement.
{"formula": "Cu2CdGeSe2S2", "space_group": "C2", "property": "electric field gradients and quadrupole couplings", "method": {"name": "r²SCAN", "program": "dft", "known_error": "In our tests on 74 crystals, 83 quadrupole couplings of various elements lay typically 10% from the measured ones, and within 25% four times in five, though small ones can be far off."}, "notes": ["The gradients are for atoms at rest. Vzz is the tensor's principal value of largest size. A coupling is the size of eQVzz/h, for the isotope's tabulated quadrupole moment Q (Stone, IAEA, INDC(NDS)-0833, 2021).", "The remaining notes are on the crystal's structure and ground state.", "r²SCAN puts Cu's and Ag's filled d levels too high, so such a compound's gap is typically 0.6 to 1.1 eV too narrow, and can close."], "values": {"sites": {"Cu": {"Vzz_1e21_V_per_m2": -1.69, "asymmetry": 0.61, "Vzz_axis": "at 37° to its shortest bond (to S)", "isotope": "63Cu", "quadrupole_coupling_size_MHz": 9.02, "highest_NQR_line_MHz": 4.78}, "Cd": {"Vzz_1e21_V_per_m2": 4.8, "asymmetry": 0.03}, "Ge": {"Vzz_1e21_V_per_m2": -0.69, "asymmetry": 0.01, "isotope": "73Ge", "quadrupole_coupling_size_MHz": 3.26, "highest_NQR_line_MHz": 0.544}, "Se": {"Vzz_1e21_V_per_m2": 28.2, "asymmetry": 0.21}, "S": {"Vzz_1e21_V_per_m2": 11.7, "asymmetry": 0.24, "isotope": "33S", "quadrupole_coupling_size_MHz": 19.7, "highest_NQR_line_MHz": 9.92}}}, "structure": {"cell": {"a": 12.092, "b": 5.626, "c": 5.64, "beta": 117.02}, "sites": [["Cu", "4c", 0.2505, 0, 0.2798], ["Cd", "2a", 0, 0.4955, 0], ["Ge", "2b", 0, 0.015, 0.5], ["Se", "4c", 0.1381, 0.7775, 0.8663], ["S", "4c", 0.1313, 0.2344, 0.4021]], "relaxed_in": "r²SCAN", "starting_structure": "a calculated one from the Open Quantum Materials Database"}, "ground_state": {"method": "r²SCAN", "program": "dft", "energy_above_hull_meV_per_atom": 12, "magnetic_order": "none"}, "notes_on_the_results": {"notes": ["By Löwdin's projections, Cu's d orbitals hold 9.81 electrons, and dxy + dx²−y² − (dxz + dyz)/2 − dz² is +0.01, with z along the axis of Vzz. These counts move charge from anions to cations, so they compare only between sites with like neighbours, and to about 0.03 electron. A positive imbalance makes Vzz more positive, but uneven p orbitals, which aren't counted, often outweigh it."]}, "run_times": {"this_property": ["r²SCAN single point with electric field gradients (8 atoms, 240 k-points): 34 s on 4 vCPUs (Intel Xeon).", "r²SCAN single point (8 atoms, 240 k-points): 37 s on 4 vCPUs (AMD EPYC).", "Together these used 4.7 vCPU-minutes."]}}